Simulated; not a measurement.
{"formula": "Ti3ZnC", "space_group": "Pm-3m", "property": "surface energy and work function", "of": {"face": "(1 1 1)", "terminations": ["Ti3Zn, with C at 1.20 Å beneath it as cut", "C, with Ti3Zn at 1.20 Å beneath it as cut"]}, "method": {"name": "r²SCAN on a slab", "program": "dft", "known_error": "In our r²SCAN tests, work functions were 0.2 eV too low on average and up to 0.7 (37 faces of 16 crystals), and five elements' mean surface energies within 21% of measurement; compounds' are untested."}, "notes": ["The surface stress is rough: in our test on one face of a metal, it went from 0.8 to 1.9 N/m with the mesh and the thickness.", "The cut breaks 20.1 Ti–Ti (2.93 Å), 20.1 Ti–Zn (2.93 Å) and 10.1 Ti–C (2.07 Å) bonds per nm², for the two new faces together.", "The slab's two sides differ, so its energy and stress are their means, and any pair of numbers is in the order of the terminations.", "The slab is bare and stoichiometric. A learned potential (PET-OMat) chose its cut and starting positions, from which r²SCAN relaxed it, with its middle held. A reconstruction may have been missed, and no other thickness was tried."], "structure": {"cell": {"a": 4.149}, "sites": [["Ti", "3c", 0, 0.5, 0.5], ["Zn", "1a", 0, 0, 0], ["C", "1b", 0.5, 0.5, 0.5]], "relaxed_in": "r²SCAN", "starting_structure": "a calculated one from the Alexandria database", "slab": {"atoms": 30, "thickness_A": 14.4, "surface_cell": {"a": 5.87, "b": 5.87, "gamma": 60.0}}}, "values": {"mean_surface_energy_J_per_m2": 2.77, "work_function_eV": [4.29, 5.48], "mean_tensile_surface_stress_averaged_over_directions_N_per_m": 1.6, "outer_atoms_move_out_from_slab_middle_A": [{"Ti": -0.01, "Zn": -0.13}, {"C": -0.15}]}, "ground_state": {"method": "r²SCAN", "program": "dft", "energy_above_hull_meV_per_atom": 7, "magnetic_order": "none"}, "notes_on_the_results": {"notes": ["Another cut of this face gives 2.72 J/m².", "The remaining notes are on the crystal's structure and ground state.", "The crystal lies 7 meV per atom above another structure of this formula, one built by analogy with a form of Ti₃NiC, in space group Cmcm."]}, "run_times": {"this_property": ["The learned potential PET-OMat, first guess at the structure, which DFT may not use (5 atoms): 7 s on 4 vCPUs (Intel Xeon).", "The learned potential PET-OMat, screening and relaxations of candidate slabs, 3 runs (at most 112 atoms): from 30 s (1 face) to 1.8 min (7 faces) on 16 vCPUs, summing to 2.9 min.", "r²SCAN relaxation in a fixed cell, 5 runs (cell with vacuum): from 19 s (20 atoms, 81 k-points, 5 steps) to 3.2 min (60 atoms, 28 k-points, 6 steps) on 16 vCPUs, summing to 5.2 min.", "r²SCAN single point, 6 runs: from 16 s (30 atoms, 100 k-points, cell with vacuum) to 76 s (25 atoms, 140 k-points, cell with vacuum) on 16 vCPUs, summing to 4.1 min.", "r²SCAN single point, 3 runs (5 atoms): from 38 s (3,136 k-points) to 88 s (3,220 k-points) on 4 vCPUs (Intel Xeon), summing to 2.7 min.", "Together these used 3.4 vCPU-hours.", "These runs were for 5 cuts of its faces together."]}}